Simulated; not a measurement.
{"formula": "Sr12Mn6O23", "space_group": "P-1", "property": "magnetic ground state among collinear orders", "method": {"name": "r²SCAN+U (U = 1.7 eV on Mn)", "program": "dft", "known_error": "On oxides and halides with a U in our tests, it told rightly whether a magnet has a net moment or is an antiferromagnet in 158 of 184, missed measured ordered moments by 0.3 μB on average, and gave an order to 10 of 11 that really have none. Its competing phases and elements may have used any of our builds. Put on one zero, their energies agreed within 0.13 meV per atom in nine of ten, but about one magnetic run in fifty ended in another state."}, "notes": ["The moments are spins alone, and a site's is that within a sphere whose radius is about 0.4 of its atom's shortest bond.", "A label such as Mn1 counts that element's sites, in the structure's order.", "In our tests on oxides, the gap in r²SCAN with a U missed measured ones by 0.5 eV on average, and was about as often too wide as too narrow."], "caution": "Some of these results are doubtful; see the notes after them.", "values": {"magnetic_order": "ferrimagnetic", "kind_of_order_is_decided_in_this_method": false, "net_moment_μB_per_formula_unit": 6.0, "magnetisation_T": 0.13, "site_moments_μB": {"Mn1": 2.56, "Mn2": 2.57, "Mn3": [3.14, -3.14], "Mn4": [2.55, -2.55], "O4": [0.04, 0.0], "O5": [0.06, -0.06], "O6": [0.04, -0.04], "O7": [0.04, -0.04]}, "list_of_orders": [{"order": "spins opposed in none of the Mn1–Mn3 pairs at 3.80 Å, none of the Mn2–Mn4 pairs at 3.81 Å, all of the Mn1–Mn4 pairs at 3.81 Å and all of the Mn4–Mn4 pairs at 6.77 Å", "energy_meV_per_magnetic_atom": -12.1}, {"order": "spins opposed in none of the Mn1–Mn3 pairs at 3.80 Å, none of the Mn2–Mn4 pairs at 3.81 Å, all of the Mn1–Mn4 pairs at 3.81 Å and none of the Mn4–Mn4 pairs at 6.77 Å", "energy_meV_per_magnetic_atom": -12.0}, {"order": "spins opposed in none of the Mn1–Mn3 pairs at 3.80 Å, all of the Mn2–Mn4 pairs at 3.81 Å, none of the Mn1–Mn4 pairs at 3.81 Å and all of the Mn4–Mn4 pairs at 6.77 Å", "energy_meV_per_magnetic_atom": -8.5}, {"order": "parallel spins", "energy_meV_per_magnetic_atom": 0}, {"order": "the ground state's order (spins opposed in half of the Mn1–Mn3 pairs at 3.80 Å, half of the Mn2–Mn4 pairs at 3.81 Å, half of the Mn1–Mn4 pairs at 3.81 Å and all of the Mn4–Mn4 pairs at 6.77 Å)", "energy_meV_per_magnetic_atom": 0.6}, {"order": "spins opposed in all of the Mn1–Mn3 pairs at 3.80 Å, all of the Mn2–Mn4 pairs at 3.81 Å, all of the Mn1–Mn4 pairs at 3.81 Å and none of the Mn4–Mn4 pairs at 6.77 Å", "energy_meV_per_magnetic_atom": 11.5}]}, "structure": {"cell": {"a": 8.5, "b": 8.676, "c": 8.683, "alpha": 76.73, "beta": 84.37, "gamma": 60.71}, "sites": [["Sr", "2i", 0.0987, 0.5831, 0.1308], ["Sr", "2i", 0.0938, 0.0806, 0.6323], ["Sr", "2i", 0.2264, 0.5873, 0.7112], ["Sr", "2i", 0.2392, 0.0813, 0.2018], ["Sr", "2i", 0.4258, 0.2404, 0.4621], ["Sr", "2i", 0.4277, 0.7502, 0.963], ["Mn", "1a", 0, 0, 0], ["Mn", "1g", 0, 0.5, 0.5], ["Mn", "2i", 0.3355, 0.6653, 0.3341], ["Mn", "2i", 0.3307, 0.1685, 0.8328], ["O", "1d", 0.5, 0, 0], ["O", "2i", 0.1021, 0.8174, 0.8707], ["O", "2i", 0.1047, 0.3162, 0.3711], ["O", "2i", 0.1545, 0.3302, 0.6714], ["O", "2i", 0.1618, 0.8367, 0.1629], ["O", "2i", 0.1702, 0.0802, 0.9176], ["O", "2i", 0.1808, 0.5688, 0.4302], ["O", "2i", 0.2284, 0.3476, 0.9645], ["O", "2i", 0.2442, 0.8332, 0.4746], ["O", "2i", 0.4358, 0.9874, 0.7039], ["O", "2i", 0.45, 0.4735, 0.2172], ["O", "2i", 0.4873, 0.2607, 0.7406]], "relaxed_in": "r²SCAN+U (U = 1.7 eV on Mn)", "starting_structure": "a calculated one from the Materials Project"}, "ground_state": {"method": "r²SCAN+U", "program": "dft", "energy_above_hull_meV_per_atom": 6}, "notes_on_the_results": {"notes": ["By their coarse meshes of k-points, the list's energies can be several meV off.", "The magnetic order is undecided, since the runs disagree on how the lowest states rank. One of them has a net moment of 1.5 μB per formula unit, and the values are for another. Spins are opposed in all of the Mn3–Mn3 pairs at 3.78 Å and in half of the Mn1–Mn4 pairs at 3.79 Å. The pairs that O bridges at over 140° are Mn–O–Mn at 3.80 Å (171 to 178°), 5/8 opposed; Mn–O–Mn at 3.83 Å (179°), half opposed; and Mn–O–Mn at 3.84 Å (180°), all opposed.", "No state is clearly lower than this one, of those found from 45 collinear starts. The list's distances and energies, per Mn, are from rougher runs with fewer k-points, on the structure relaxed from parallel spins. With the two compared states relaxed and with the full k-points, this state lies 16.6 meV per Mn below parallel spins. The list leaves out further states, from −8.5 up. In the list, the states at −12.1, −12.0 and 0 are metals.", "The electrons with a U may settle in several states, and this is the lowest that a search found in this cell."]}}